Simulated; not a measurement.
{"material": "HfO2 with Sc on 3.12% of the cation sites and P on 3.12% of the cation sites, stress-free", "wanted": "its permittivity, stiffness and piezoelectric constants", "series": ["HfO2 with 1 Sc on cation sites and 1 X on cation sites, in a cell of 32 formula units, stress-free: the element X changes", "Fluorite oxides with 1 Sc on cation sites and 1 P on cation sites, in a cell of 32 formula units, stress-free: the host changes", "HfO2 with 1 X on cation sites and 1 P on cation sites, in a cell of 32 formula units, stress-free: the element X changes", "HfO2 with n Sc on cation sites and n P on cation sites, in a cell of 32 formula units, stress-free: the number n changes"], "method": "Plane-wave PAW DFT in our DFT code, at 0 K, in a neutral periodic cell of 32 formula units, Hf30ScPO64, with a smooth cutoff centred at 570 eV (510 in HSE06). Structures were searched with the learned potential PET-MAD, and relaxed on the forces of r²SCAN+rVV10. The cations are in one fixed quasi-random arrangement. The search for the tetragonal phase leans against forms in which Hf and Zr lose their eighth bond, so such a form can lie lower. The cell's edges are relaxed and its angles held, but for the monoclinic one. Values in r²SCAN, PBEsol, LDA and HSE06 are each relaxed again in that functional, on its own lattice. Gaps are between the last filled and the first empty level on four k-points that include Γ, after a search for lower electronic states. Optical permittivities and Born charges are by perturbation theory, on k-points that our DFT code refines. The ions' harmonic response, the stiffness and the Berry phases are by finite differences on the k-point (¼, ¼, ¼), and in HSE06 on those four points.", "definitions": "Permittivities are relative and at fixed strain, stiffnesses are at fixed field, and piezoelectric constants are the proper ones. All are those of one domain, with no part from moving walls, hopping defects or a change of phase. Axes 1, 2 and 3 are x, y and z, which lie along or near each cell's a, b and c. In the polar phase a is the long axis, and c points along the polarisation as counted from the fluorite structure. The tetragonal phase has a cell like the fluorite's, and its fourfold axis is that of its largest shift, which is usually a. d33f is along c, with the plane across it clamped. A mean is a third of the trace. The effective polar frequency is that at which one vibration with all the Born charges' strength would give the ions' part of the permittivity. The shifts are means along axis 3, for a field or a strain along it, and linearity is tested only there. Coordinations are Hoppe's effective ones.", "known_errors": ["Mean errors of r²SCAN+rVV10 against measurements at room temperature, with marks that were set beforehand: monoclinic and polar fluorites' static permittivity, 17% on 4 values (mark 25%); bulk yttria-stabilised zirconia's static permittivity, 21% on 4 values (mark 20%) and 44% on 1 change with doping, which misses; doped tetragonal and cubic films' static permittivity, 41% on 6 values (mark 25%), which misses; yttria-stabilised zirconia's optical permittivity, 9% on 1 value (mark 10%).", "For HfO2 and its alloys alone, the sizes were off by these amounts: static permittivity −31 to +145% (8 values).", "For ZrO2 and its alloys alone, the sizes were off by these amounts: static permittivity −11 to +27% (6 values); optical permittivity +9% (1 value).", "Laboratories differ by up to about half on these permittivities. Stiffnesses, piezoelectric constants, strained films and uncompensated vacancies weren't checked against measurements.", "Against denser k-meshes, in one or two doped cells, the semilocal permittivities, stiffnesses and e33 moved by 0.2% at most, and the shears' e by under 2%, but the one k-point splits tetragonal HfO2's two equal principal values by up to 6%.", "In 16 polar cells VASP, along our DFT code's patterns of shifts, differed on average by 2.9% in the ions' part of ε33, 3.7% in e33 and 0.6% in C33.", "In 3 doped hafnias, the standard deviation between two or three quasi-random arrangements was 0 to 2% in the monoclinic phase's mean static permittivity, 1 to 5% in the polar one's, 18 to 39% in the tetragonal one's and 7 to 43% in e33.", "In 5 doped zirconias, the standard deviation between two or three quasi-random arrangements was 0 to 1% in the monoclinic phase's mean static permittivity, 1 to 10% in the polar one's, 2 to 7% in the tetragonal one's and 3 to 32% in e33."], "doubts": ["Some of these results are doubtful; see the notes after them."], "phases": {"polar orthorhombic (Pca2₁)": {"mean_static_permittivity": {"r²SCAN+rVV10": 21.3, "r²SCAN": 22.1, "PBEsol": 22.7, "LDA": 21.4, "HSE06": 21.5}, "static_permittivity_11_22_33": {"r²SCAN+rVV10": [18.7, 22.4, 22.8], "r²SCAN": [19.2, 23.3, 23.9], "PBEsol": [20.0, 24.2, 23.9], "LDA": [19.0, 22.9, 22.2], "HSE06": [18.5, 22.4, 23.5]}, "mean_optical_permittivity": {"r²SCAN+rVV10": 4.66, "r²SCAN": 4.64, "PBEsol": 5.06, "LDA": 5.09, "HSE06": 4.35}, "e33_C_per_m2": {"r²SCAN+rVV10": -1.25, "r²SCAN": -1.19, "PBEsol": -1.18, "LDA": -1.31, "HSE06": -1.23}, "e31_C_per_m2": {"r²SCAN+rVV10": -1.74, "r²SCAN": -2.07, "PBEsol": -1.72, "LDA": -1.42, "HSE06": -2.14}, "e32_C_per_m2": {"r²SCAN+rVV10": -1.49, "r²SCAN": -1.55, "PBEsol": -1.47, "LDA": -1.4, "HSE06": -1.55}, "e15_C_per_m2": {"r²SCAN+rVV10": -0.23, "r²SCAN": -0.3, "PBEsol": -0.22, "LDA": -0.15, "HSE06": -0.32}, "e24_C_per_m2": {"r²SCAN+rVV10": 0.61, "r²SCAN": 0.59, "PBEsol": 0.66, "LDA": 0.69, "HSE06": 0.5}, "d33_pm_per_V": {"r²SCAN+rVV10": -1.5, "r²SCAN": -1.1, "PBEsol": -1.3, "LDA": -2.0, "HSE06": -1.2}, "d31_pm_per_V": {"r²SCAN+rVV10": -3.5, "r²SCAN": -5.1, "PBEsol": -3.7, "LDA": -2.2, "HSE06": -5.6}, "d32_pm_per_V": {"r²SCAN+rVV10": -2.1, "r²SCAN": -2.0, "PBEsol": -2.2, "LDA": -2.1, "HSE06": -1.9}, "d15_pm_per_V": {"r²SCAN+rVV10": -2.7, "r²SCAN": -3.9, "PBEsol": -2.8, "LDA": -1.7, "HSE06": -4.4}, "d24_pm_per_V": {"r²SCAN+rVV10": 6.7, "r²SCAN": 6.6, "PBEsol": 7.9, "LDA": 7.8, "HSE06": 5.5}, "d33f_pm_per_V": {"r²SCAN+rVV10": -3.3, "r²SCAN": -3.16, "PBEsol": -3.26, "LDA": -3.48, "HSE06": -3.26}, "C11_C22_C33_GPa": {"r²SCAN+rVV10": [365, 383, 380], "r²SCAN": [338, 379, 378], "PBEsol": [347, 363, 363], "LDA": [386, 382, 378], "HSE06": [327, 382, 380]}, "C23_C13_C12_GPa": {"r²SCAN+rVV10": [134, 114, 141], "r²SCAN": [132, 104, 128], "PBEsol": [129, 112, 134], "LDA": [137, 127, 153], "HSE06": [130, 97, 124]}, "C44_C55_C66_GPa": {"r²SCAN+rVV10": [91, 86, 125], "r²SCAN": [89, 78, 119], "PBEsol": [84, 79, 117], "LDA": [89, 90, 128], "HSE06": [91, 75, 117]}, "Hill_bulk_and_shear_moduli_GPa": {"r²SCAN+rVV10": [211, 108], "r²SCAN": [201, 104], "PBEsol": [202, 101], "LDA": [220, 108], "HSE06": [197, 103]}, "gap_eV": {"r²SCAN+rVV10": 4.74, "r²SCAN": 4.77, "PBEsol": 4.16, "LDA": 4.1, "HSE06": 5.94}, "lattice_constants_A": {"r²SCAN+rVV10": [5.238, 5.017, 5.051], "r²SCAN": [5.256, 5.03, 5.067], "PBEsol": [5.235, 5.017, 5.049], "LDA": [5.186, 4.975, 5.004], "HSE06": [5.256, 5.034, 5.07]}, "what_explains_them_in_r²SCAN+rVV10": {"volume_per_cation_site_A3": 33.18, "density_g_per_cm3": 10.093, "by_element": {"Sc": {"coordination": 6.5, "bond_A": 2.159, "bader_charge_e": 2.13, "mean_born_charge_e": 3.99, "shift_against_O_pm_per_MV_per_cm": 0.91, "shift_against_O_pm_per_percent_of_strain": -1.17}, "Hf": {"coordination": 6.6, "bond_A": 2.124, "bader_charge_e": 2.73, "mean_born_charge_e": 5.19, "shift_against_O_pm_per_MV_per_cm": 0.78, "shift_against_O_pm_per_percent_of_strain": -0.93}, "P": {"coordination": 4.0, "bond_A": 1.57, "bader_charge_e": 3.83, "mean_born_charge_e": 4.14, "shift_against_O_pm_per_MV_per_cm": -0.37, "shift_against_O_pm_per_percent_of_strain": -0.84}, "O": {"coordination": 3.2, "bond_A": 2.088, "bader_charge_e": -1.37, "mean_born_charge_e": -2.56}}, "largest_shear_stress_that_the_held_shape_leaves_GPa": 2.2, "anions'_mean_polar_shift_A": 0.258, "effective_polar_frequency_per_cm": 307, "ions'_part_of_the_permittivity_33": {"linear": 18.2, "between fields of ±1 MV/cm": 18.2}, "with_the_ions_clamped": {"e33_C_per_m2": 0.57, "C33_GPa": 449}, "ions'_part_of_e33_C_per_m2": {"linear": -1.82, "between strains of ±0.5%": -1.82}}}, "tetragonal (P4₂/nmc)": {"mean_static_permittivity": {"r²SCAN+rVV10": 44.7, "r²SCAN": 44.5, "PBEsol": 45.0, "LDA": 43.6, "HSE06": 38.6}, "static_permittivity's_principal_values": {"r²SCAN+rVV10": [21.0, 53.9, 59.3], "r²SCAN": [21.1, 51.6, 60.7], "PBEsol": [23.0, 54.2, 57.6], "LDA": [23.9, 52.4, 54.5], "HSE06": [21.4, 44.6, 49.9]}, "mean_optical_permittivity": {"r²SCAN+rVV10": 4.69, "r²SCAN": 4.66, "PBEsol": 5.09, "LDA": 5.15, "HSE06": 4.38}, "gap_eV": {"r²SCAN+rVV10": 5.07, "r²SCAN": 5.07, "PBEsol": 4.47, "LDA": 4.41, "HSE06": 6.23}, "lattice_constants_A": {"r²SCAN+rVV10": [5.171, 5.049, 5.047], "r²SCAN": [5.196, 5.062, 5.059], "PBEsol": [5.164, 5.049, 5.046], "LDA": [5.085, 5.005, 5.004], "HSE06": [5.187, 5.066, 5.062]}, "share_of_Hf_and_Zr_with_eight_bonds_of_those_that_vacancies_allow": {"r²SCAN+rVV10": 0.8, "r²SCAN": 0.6, "PBEsol": 0.73, "LDA": 1.0, "HSE06": 0.6}, "no_value": {"r²SCAN+rVV10": "It's unstable against some strain, so nothing that rests on its stiffness is given."}, "what_explains_them_in_r²SCAN+rVV10": {"volume_per_cation_site_A3": 32.94, "density_g_per_cm3": 10.167, "by_element": {"Sc": {"coordination": 6.5, "bond_A": 2.167, "bader_charge_e": 2.14, "mean_born_charge_e": 3.98, "shift_against_O_pm_per_MV_per_cm": 9.05}, "Hf": {"coordination": 6.5, "bond_A": 2.128, "bader_charge_e": 2.74, "mean_born_charge_e": 5.25, "shift_against_O_pm_per_MV_per_cm": 4.34}, "P": {"coordination": 4.0, "bond_A": 1.563, "bader_charge_e": 3.87, "mean_born_charge_e": 4.09, "shift_against_O_pm_per_MV_per_cm": -2.71}, "O": {"coordination": 3.2, "bond_A": 2.094, "bader_charge_e": -1.38, "mean_born_charge_e": -2.59}}, "largest_shear_stress_that_the_held_shape_leaves_GPa": 0.5, "anions'_mean_tetragonal_shift_along_a_b_c_A": [0.28, 0.07, 0.06], "effective_polar_frequency_per_cm": 199, "ions'_part_of_the_permittivity_33": {"linear": 51.9, "between fields of ±1 MV/cm": 99.4}}}, "monoclinic (P2₁/c)": {"mean_static_permittivity": {"r²SCAN+rVV10": 16.9, "r²SCAN": 17.3, "PBEsol": 17.8, "LDA": 17.0, "HSE06": 16.7}, "static_permittivity's_principal_values": {"r²SCAN+rVV10": [14.5, 17.3, 18.9], "r²SCAN": [14.9, 17.7, 19.3], "PBEsol": [15.3, 18.2, 19.9], "LDA": [14.5, 17.4, 19.1], "HSE06": [14.6, 17.0, 18.5]}, "mean_optical_permittivity": {"r²SCAN+rVV10": 4.47, "r²SCAN": 4.45, "PBEsol": 4.84, "LDA": 4.88, "HSE06": 4.18}, "Hill_bulk_and_shear_moduli_GPa": {"r²SCAN+rVV10": [213, 90]}, "gap_eV": {"r²SCAN+rVV10": 4.62, "r²SCAN": 4.66, "PBEsol": 4.03, "LDA": 3.96, "HSE06": 5.82}, "lattice_constants_A": {"r²SCAN+rVV10": [5.323, 5.105, 5.15], "r²SCAN": [5.338, 5.12, 5.161], "PBEsol": [5.314, 5.104, 5.159], "LDA": [5.26, 5.056, 5.121], "HSE06": [5.339, 5.132, 5.16]}, "what_explains_them_in_r²SCAN+rVV10": {"angles_deg": [90.0, 90.0, 99.1], "volume_per_cation_site_A3": 34.54, "density_g_per_cm3": 9.698, "by_element": {"Sc": {"coordination": 6.4, "bond_A": 2.146, "bader_charge_e": 2.13, "mean_born_charge_e": 3.93, "shift_against_O_pm_per_MV_per_cm": 0.57}, "Hf": {"coordination": 6.5, "bond_A": 2.118, "bader_charge_e": 2.72, "mean_born_charge_e": 5.11, "shift_against_O_pm_per_MV_per_cm": 0.52}, "P": {"coordination": 4.0, "bond_A": 1.556, "bader_charge_e": 3.86, "mean_born_charge_e": 3.9, "shift_against_O_pm_per_MV_per_cm": -0.1}, "O": {"coordination": 3.2, "bond_A": 2.084, "bader_charge_e": -1.37, "mean_born_charge_e": -2.52}}, "largest_shear_stress_that_the_held_shape_leaves_GPa": 0.4, "effective_polar_frequency_per_cm": 346, "ions'_part_of_the_permittivity_33": {"linear": 12.8, "between fields of ±1 MV/cm": 12.8}}}}, "changes": {"from": "HfO2, stress-free", "the polar phase's mean static permittivity": {"r²SCAN+rVV10": 0.4, "r²SCAN": 0.5, "PBEsol": 0.4, "LDA": 0.3, "HSE06": 0.7, "methods_agree_on_the_sign": "yes"}, "the polar phase's e33, in C/m²": {"r²SCAN+rVV10": 0.15, "r²SCAN": 0.08, "PBEsol": 0.16, "LDA": 0.16, "HSE06": 0.07, "methods_agree_on_the_sign": "yes"}, "the polar phase's d33 with its plane clamped, in pm/V": {"r²SCAN+rVV10": 0.12, "r²SCAN": -0.06, "PBEsol": 0.16, "LDA": 0.16, "HSE06": -0.15, "methods_agree_on_the_sign": "no"}, "the tetragonal phase's mean static permittivity": {"r²SCAN+rVV10": -34.9, "r²SCAN": -77.6, "PBEsol": -40.4, "LDA": -12.6, "HSE06": -42.7, "methods_agree_on_the_sign": "yes"}, "the monoclinic phase's mean static permittivity": {"r²SCAN+rVV10": -0.4, "r²SCAN": -0.3, "PBEsol": -0.4, "LDA": -0.5, "HSE06": -0.3, "methods_agree_on_the_sign": "yes"}}, "r²SCAN+rVV10_structure_of_the_polar_phase": {"cell_A": [[10.476, 0.0, 0.0], [0.0, 10.034, 0.0], [0.0, 0.0, 10.102]], "fractional_positions": {"Sc": "0.9841 0.9892 0.9977", "Hf": "0.9824 0.9900 0.5010; 0.0179 0.7598 0.7481; 0.0134 0.7571 0.2460; 0.9771 0.4754 0.9976; 0.9936 0.4842 0.4973; 0.0158 0.2524 0.7525; 0.0163 0.2523 0.2481; 0.7696 0.9855 0.7541; 0.7660 0.9976 0.2464; 0.7379 0.7566 0.0070; 0.7288 0.7719 0.4936; 0.7668 0.4912 0.2547; 0.7340 0.2575 0.0024; 0.7460 0.2625 0.5115; 0.4868 0.9880 0.0029; 0.4858 0.9998 0.5050; 0.5088 0.7565 0.7467; 0.5157 0.7596 0.2492; 0.4819 0.4865 0.0065; 0.4767 0.5017 0.4945; 0.5167 0.2543 0.7622; 0.5200 0.2588 0.2600; 0.2644 0.9878 0.7559; 0.2655 0.9877 0.2487; 0.2282 0.7537 0.9999; 0.2310 0.7591 0.4977; 0.2681 0.4867 0.7525; 0.2624 0.4881 0.2473; 0.2317 0.2530 0.0028; 0.2371 0.2522 0.4986", "P": "0.7696 0.5431 0.7118", "O": "0.8666 0.8362 0.8713; 0.8802 0.8490 0.6216; 0.8640 0.8577 0.3717; 0.8787 0.8488 0.1249; 0.9015 0.5582 0.7880; 0.8108 0.5932 0.5700; 0.9321 0.5908 0.3243; 0.8141 0.5819 0.0651; 0.8813 0.3240 0.8875; 0.9049 0.3445 0.6128; 0.8666 0.3564 0.3751; 0.8811 0.3544 0.1317; 0.9377 0.0741 0.8086; 0.8165 0.0858 0.5717; 0.9332 0.0892 0.3233; 0.8172 0.0873 0.0714; 0.6168 0.8765 0.8760; 0.6306 0.8997 0.6255; 0.6140 0.8986 0.3749; 0.6338 0.8908 0.1266; 0.6873 0.6438 0.7907; 0.5642 0.6657 0.5631; 0.6824 0.6622 0.3191; 0.5679 0.6569 0.0684; 0.6009 0.3725 0.8986; 0.6868 0.4191 0.6730; 0.6206 0.3978 0.3988; 0.6312 0.3934 0.1409; 0.6816 0.1471 0.8291; 0.5734 0.1737 0.5779; 0.6861 0.1626 0.3303; 0.5683 0.1506 0.0866; 0.3643 0.8502 0.8753; 0.3823 0.8576 0.6252; 0.3666 0.8559 0.3765; 0.3849 0.8526 0.1250; 0.4338 0.5892 0.8242; 0.3145 0.5950 0.5734; 0.4304 0.5894 0.3155; 0.3120 0.5856 0.0701; 0.3607 0.3518 0.8772; 0.4031 0.3657 0.6301; 0.3658 0.3583 0.3780; 0.3817 0.3492 0.1297; 0.4342 0.0859 0.8260; 0.3232 0.0938 0.5807; 0.4310 0.0929 0.3288; 0.3182 0.0846 0.0705; 0.1182 0.8891 0.8748; 0.1312 0.8900 0.6279; 0.1143 0.8927 0.3756; 0.1360 0.8853 0.1278; 0.1712 0.6506 0.8207; 0.0642 0.6566 0.5712; 0.1813 0.6563 0.3207; 0.0593 0.6535 0.0643; 0.1166 0.3945 0.8722; 0.1463 0.3885 0.6224; 0.1172 0.3899 0.3727; 0.1293 0.3926 0.1231; 0.1840 0.1561 0.8242; 0.0742 0.1515 0.5678; 0.1855 0.1573 0.3201; 0.0683 0.1553 0.0744"}}, "notes_on_the_results": {"doubts": ["In r²SCAN, PBEsol and HSE06 the tetragonal cell has distorted with the cell's own period, and only 60 to 73% of the Hf and Zr that could have eight bonds keep them. That can halve its permittivity. The other methods are in a less distorted form.", "In r²SCAN+rVV10 the tetragonal cell would deform if it were wholly free, so its permittivity is only that of a held cell. The other methods weren't tested for that.", "The tetragonal phase's ions don't respond linearly to fields of ±1 MV/cm in r²SCAN+rVV10, so its linear values may hold only for much smaller ones."]}, "run_times": ["one phase's search with PET-MAD, and its r²SCAN+rVV10 relaxations in our DFT code, 6 runs (96 atoms): 264 to 490 s each on 8 vCPUs (AMD EPYC, Intel Xeon).", "r²SCAN+rVV10 relaxations and responses to fields and strains, for 3 phases, in our DFT code (96 atoms): 4,854 s on 16 vCPUs (Intel Xeon).", "the phases relaxed again in r²SCAN, in our DFT code, with steps from PET-MAD (96 atoms): 183 s on 8 vCPUs (AMD EPYC).", "r²SCAN relaxations and responses to fields and strains, for 3 phases, in our DFT code (96 atoms): 2,492 s on 16 vCPUs (Intel Xeon).", "the phases relaxed again in PBEsol, in our DFT code, with steps from PET-MAD (96 atoms): 273 s on 8 vCPUs (Intel Xeon).", "PBEsol relaxations and responses to fields and strains, for 3 phases, in our DFT code (96 atoms): 1,186 s on 16 vCPUs (AMD EPYC).", "the phases relaxed again in LDA, in our DFT code, with steps from PET-MAD (96 atoms): 331 s on 8 vCPUs (Intel Xeon).", "LDA relaxations and responses to fields and strains, for 3 phases, in our DFT code (96 atoms): 2,498 s on 16 vCPUs (Intel Xeon).", "HSE06 relaxations and responses to fields and strains, for 3 phases, in our DFT code (96 atoms): 529 s on one H100."]}